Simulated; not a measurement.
{"formula": "CaScIn", "space_group": "Pnma", "property": "electric field gradients and quadrupole couplings", "method": {"name": "r²SCAN", "program": "dft", "known_error": "These runs use's own PAW data, which differ from the ground state's."}, "notes": ["The gradients are for atoms at rest. Vzz is the tensor's principal value of largest size. A coupling is the size of eQVzz/h, for the isotope's tabulated quadrupole moment Q (Stone, IAEA, INDC(NDS)-0833, 2021).", "Spin–orbit coupling is left out, which can move the gradients at and beside In. In our tests it moved some heavy elements' by next to nothing, and Bi's in Bi₂Se₃ by over half."], "caution": "Some of these results are doubtful; see the notes after them.", "values": {"sites": {"Ca": {"Vzz_1e21_V_per_m2": -0.78, "asymmetry": 0.7, "isotope": "43Ca", "quadrupole_coupling_size_MHz": 0.772, "highest_NQR_line_MHz": 0.157}, "Sc": {"Vzz_1e21_V_per_m2": 1.25, "asymmetry": 0.8, "isotope": "45Sc", "quadrupole_coupling_size_MHz": 6.66, "highest_NQR_line_MHz": 1.33}, "In": {"Vzz_1e21_V_per_m2": -4.16, "asymmetry": 0.59, "Vzz_axis": "along b", "isotope": "115In", "quadrupole_coupling_size_MHz": 77.7, "highest_NQR_line_MHz": 12.6}}}, "structure": {"cell": {"a": 7.728, "b": 4.977, "c": 8.757}, "sites": [["Ca", "4c", 0.0126, 0.25, 0.1952], ["Sc", "4c", 0.1611, 0.25, 0.5755], ["In", "4c", 0.2752, 0.25, 0.902]], "relaxed_in": "r²SCAN", "starting_structure": "a calculated one from the Alexandria database"}, "ground_state": {"method": "r²SCAN", "program": "dft", "energy_above_hull_meV_per_atom": 49, "magnetic_order": "none"}, "notes_on_the_results": {"notes": ["By Löwdin's projections in the DFT code, In's p orbital along the axis of Vzz holds 1.09 electrons, and the two across it 1.05 each on average. These counts move charge from anions to cations, so they compare only between sites with like neighbours, and to about 0.03 electron. In our tests an imbalance of under 0.2 electron followed the gradient poorly.", "At Ca and Sc, a coarser mesh of k-points may change the gradient by up to a quarter, or by 0.04 × 10²¹ V/m² where it is small.", "Where the asymmetry is near 1, Vzz's sign and axis say little.", "The remaining notes are on the crystal's structure and ground state.", "The ground state's bands, in r²SCAN, touch or overlap only slightly, and that functional can close a real gap."]}, "run_times": {"this_property": ["r²SCAN single point with electric field gradients (12 atoms, 540 k-points): 67 s on 4 vCPUs (Intel Xeon).", "r²SCAN single point with electric field gradients on a coarser k-mesh as a check (12 atoms, 280 k-points): 57 s on 4 vCPUs (Intel Xeon).", "r²SCAN single point (12 atoms, 120 k-points): 23 s on 4 vCPUs (Intel Xeon).", "Together these used 9.8 vCPU-minutes."]}}